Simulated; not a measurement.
{"formula": "La5GaGe2", "space_group": "I4/mcm", "property": "orbital make-up of the electronic states", "method": {"name": "r²SCAN, with Löwdin's projections of the states", "program": "our DFT code", "known_error": "In our tests on 61 crystals, our DFT code and VASP agreed within 0.05 eV on a centre and 1 point on a share nine times in ten, but another choice of orbitals often changes a share by 10 to 60% of itself, and typically moves a centre by 0.1 eV, or by 0.3 for an early metal's d and 0.7 for a metal's p."}, "notes": ["Our DFT code projects the states on free atoms' orbitals, made orthogonal by Löwdin's method, and our own script averages over energy, so counts and shares are approximate.", "A shell's centre is the mean energy of the middle 80% of its filled states, over all its element's atoms, and its marks are the means around their 10% and 90% points. Its count includes its share of the bonds, so a formally empty shell has one too.", "Energies are from the Fermi level, and states are counted down to −12 eV, or −17 for La 5d, Ga 4s, Ga 4p, Ge 4s and Ge 4p. A shell may have gaps between its marks, so its centre is a mean and needn't be a level. Weight in a distant band can pull a mark far out, and the centre too.", "Densities of states are of both spins, and are converged to about 5%, except beside narrow peaks and in dips. Those at the Fermi level are averaged over about 0.1 eV, so beside a steep edge they take in its tail.", "The rest of the states lies in shells that aren't named, such as most elements' outer s, or in no orbital, as between the atoms. Most metals' empty p shells aren't projected on, so their neighbours' counts and shares take in part of that weight.", "The d shell of La is wide enough to take in part of the neighbours' states, so its weight in the filled states and at the Fermi level can be too high.", "The f shell of La is empty in the free atom, so its count is mixed in from other states, and its weight in the filled states and at the Fermi level depends much on the projection."], "values": {"filled_shells": {"La 5d": {"electrons_per_atom": 2.1, "centre_eV": -1.47, "lower_mark_eV": -5.2, "upper_mark_eV": -0.3}, "La 4f": {"electrons_per_atom": 0.1, "centre_eV": -1.08, "lower_mark_eV": -3.6, "upper_mark_eV": -0.2}, "Ga 4s": {"electrons_per_atom": 1.2, "centre_eV": -5.73, "lower_mark_eV": -5.9, "upper_mark_eV": -5.0}, "Ga 4p": {"electrons_per_atom": 2.3, "centre_eV": -1.1, "lower_mark_eV": -2.2, "upper_mark_eV": -0.5}, "Ge 4s": {"electrons_per_atom": 1.3, "centre_eV": -8.03, "lower_mark_eV": -9.0, "upper_mark_eV": -6.4}, "Ge 4p": {"electrons_per_atom": 2.8, "centre_eV": -1.99, "lower_mark_eV": -3.4, "upper_mark_eV": -0.8}}, "states_at_the_fermi_level_per_eV_per_atom": 0.74, "mean_states_per_eV_per_atom_in_ranges_from_the_fermi_level": {"−1.5 to 0 eV": 0.93, "−0.3 to 0 eV": 0.72, "0 to 0.3 eV": 0.92, "0 to 1.5 eV": 1.13}, "shares_at_the_fermi_level_percent": {"La 5d": 77, "La 4f": 6, "Ga 4p": 5, "Ge 4p": 4, "Ge 4s": 1, "the rest": 6}, "states_at_the_fermi_level_per_eV_per_atom_of_its_element": {"La 5d": 0.92, "La 4f": 0.077, "Ga 4s": 0.011, "Ga 4p": 0.3, "Ge 4s": 0.017, "Ge 4p": 0.13}}, "structure": {"cell": {"a": 8.14, "c": 14.193}, "sites": [["La", "4c", 0, 0, 0], ["La", "16l", 0.1768, 0.6768, 0.1468], ["Ga", "4a", 0, 0, 0.25], ["Ge", "8h", 0.3795, 0.8795, 0]], "relaxed_in": "r²SCAN", "starting_structure": "a calculated one from the Alexandria database"}, "ground_state": {"method": "r²SCAN", "program": "our DFT code", "energy_above_hull_meV_per_atom": 38, "magnetic_order": "antiferromagnetic", "kind_of_order_is_decided_in_this_method": false}, "notes_on_the_results": {"notes": ["Within 1.5 eV of the Fermi level the density of states, per eV and atom and averaged over about 0.1 eV, is highest (1.77) at the upper end of that range. Within 1.5 eV of the Fermi level it is lowest (0.64) at −0.20 eV.", "The remaining notes are on the crystal's structure and ground state.", "The magnetic order is undecided, since the lowest states are too close to rank with confidence. Each spin is spread over several atoms or lies between them. The spin density's absolute value adds up to 1.03 μB per formula unit, and the moments within atomic spheres, without their signs, to 0.30. The state that counts as parallel spins has a net moment of 0.09 μB per formula unit, though part of that state's own spin density is opposed, so that its absolute value adds up to 1.22. DFT often gives a metal weak moments that the real one lacks, so this one's may not be real.", "Another opposed order of its spins, which wasn't relaxed, may lie as low, and would have somewhat different moments and bands."]}, "run_times": {"this_property": ["Our DFT code, r²SCAN single point with density of states, 2 runs (32 atoms, 75 k-points, 320-point k-mesh for the density of states, spin-polarised): 11 to 22 min each on 16 vCPUs (Intel Xeon)."]}}